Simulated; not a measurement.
{"formula": "Ag2AuAl", "space_group": "P4/nmm", "property": "Mössbauer parameters", "of": {"nucleus": "197Au"}, "method": {"name": "r²SCAN", "program": "dft", "known_error": "Those of linear gold(I) were 11 to 38% too small, and those of square-planar gold(III) up to 1.9 mm/s off, most of all where the measured one is near zero."}, "notes": ["Spin–orbit coupling is left out, which can move the gradients at and beside Au. In our tests it moved some heavy elements' by next to nothing, and Bi's in Bi₂Se₃ by over half.", "The line was fitted to shifts from −1.47 to +2.45 mm/s, so one outside that range may be further off."], "values": {"sites": {"Au": {"isomer_shift_mm_per_s": null, "quadrupole_splitting_mm_per_s": 0.22, "Vzz_1e21_V_per_m2": 2.05, "asymmetry": 0, "Vzz_axis": "along c"}}}, "structure": {"origin_choice": 2, "cell": {"a": 4.292, "c": 7.252}, "sites": [["Ag", "2a", 0.75, 0.25, 0], ["Ag", "2c", 0.25, 0.25, 0.257], ["Au", "2c", 0.25, 0.25, 0.7112], ["Al", "2b", 0.75, 0.25, 0.5]], "relaxed_in": "r²SCAN", "starting_structure": "a calculated one from the Alexandria database"}, "ground_state": {"method": "r²SCAN", "program": "dft", "energy_above_hull_meV_per_atom": 44, "magnetic_order": "none"}, "notes_on_the_results": {"notes": ["The parameters are for atoms at rest. Velocities are for the γ ray of 77.3 keV. The splitting has the sign of eQVzz, for the ground level's tabulated quadrupole moment Q of +547 mb (Stone, IAEA, INDC(NDS)-0833, 2021).", "At Au the isomer shift comes out as +3.37 mm/s.", "By Löwdin's projections in the DFT code, Au's d orbitals hold 9.64 electrons, and dxy + dx²−y² − (dxz + dyz)/2 − dz² is −0.02, with z along the axis of Vzz. These counts move charge from anions to cations, so they compare only between sites with like neighbours, and to about 0.03 electron. A positive imbalance makes Vzz more positive, but uneven p orbitals, which aren't counted, often outweigh it.", "The isomer shift is against a source in Pt, from the density at the nucleus by a straight line that is fitted to the measured shifts of 12 sites. It misses those by nearly a fifth of their range, so the shift isn't given as a value."]}, "run_times": {"this_property": ["r²SCAN single point with electric field gradients (8 atoms, 3,072 k-points): 88 s on 4 vCPUs (Intel Xeon).", "r²SCAN single point with electric field gradients on a coarser k-mesh as a check (8 atoms, 1,440 k-points): 29 s on 4 vCPUs (Intel Xeon).", "r²SCAN single point (8 atoms, 640 k-points): 18 s on 4 vCPUs (AMD EPYC).", "Together these used 9.0 vCPU-minutes."]}}